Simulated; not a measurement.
{"formula": "Mg8Ag2In", "space_group": "C2/m", "property": "relaxed structure and formation energy", "method": {"name": "r²SCAN", "program": "dft", "known_error": "On alloys and other crystals with few anions or none in our tests, it missed measured formation enthalpies by 0.05 eV per atom and volumes by 1.5% on average. Its competing phases and elements may have used any of our builds. Put on one zero, their energies agreed within 0.13 meV per atom in nine of ten, but about one magnetic run in fifty ended in another state."}, "notes": ["A learned potential took the relaxation's first steps, and DFT finished it. No distortion of lower symmetry was looked for, except any that an order of spins or orbitals brings, so the crystal may be unstable against one.", "The hull is built from a list of measured and predicted phases of these elements, in the same method. Most of those were relaxed by a learned potential and then loosely by DFT, which in a few left the potential's cell as it was.", "In our tests the cohesive energies of 22 transition metals missed by 0.4 eV per atom on average, and a compound carries its elements' errors in proportion.", "The states at the Fermi level are averaged over about 0.1 eV.", "A label such as Mg1 counts that element's sites, in the structure's order.", "The formation energy is relative to hcp Mg, fcc Ag and tetragonal In.", "Our list of phases has no other structure of this formula, so none was compared."], "values": {"formation_energy_eV_per_atom": -0.053, "energy_above_hull_meV_per_atom": 79, "cohesive_energy_eV_per_atom": 2.04, "band_gap_eV": 0.0, "states_at_fermi_level_per_eV_per_atom": 0.36, "unenhanced_sommerfeld_coefficient_mJ_per_K2_per_mol_of_atoms": 0.85, "density_g_per_cm3": 3.6, "volume_Å3_per_atom": 21.99, "magnetic_order": "none", "dimensions_of_bonding": 3, "is_polar": false, "nearest_neighbours_Å": {"Mg–Ag": 2.7, "Mg–In": 2.96}, "neighbours": {"Mg1": "2 Ag at 2.70 Å (138° apart), 1 In at 2.97 Å and 6 Mg (2 at 3.17, 2 at 3.25 and 2 at 3.28 Å)", "Mg2": "2 Ag at 2.88 Å, 8 Mg at 2.93 to 3.39 Å and 1 In at 2.96 Å", "Mg3": "2 Ag at 2.74 and 2.83 Å, 8 Mg at 3.05 to 3.39 Å and 2 In at 3.31 and 3.34 Å", "Ag": "8 Mg at 2.70 to 2.88 Å", "In": "12 Mg at 2.96 to 3.34 Å [cuboctahedron]"}, "lowest_mixture_of_other_formulas": [{"formula": "Mg26Ag7", "space_group": "Fm-3", "share_of_atoms": 0.5, "formation_energy_eV_per_atom": -0.117, "structure_is_from": "the Materials Project"}, {"formula": "Mg6AgIn2", "space_group": "P-62m", "share_of_atoms": 0.409, "formation_energy_eV_per_atom": -0.145, "structure_is_from": "Alexandria"}, {"formula": "Mg2Ag", "space_group": "Fd-3m", "share_of_atoms": 0.091, "formation_energy_eV_per_atom": -0.16, "structure_is_from": "Alexandria"}], "energy_above_that_mixture_meV_per_atom": 79}, "structure": {"cell": {"a": 7.947, "b": 12.812, "c": 5.036, "beta": 109.35}, "sites": [["Mg", "4g", 0, 0.2317, 0], ["Mg", "4i", 0.3942, 0, 0.1996], ["Mg", "8j", 0.203, 0.1209, 0.6017], ["Ag", "4h", 0, 0.3069, 0.5], ["In", "2a", 0, 0, 0]], "relaxed_in": "r²SCAN", "before_relaxation": {"source": "a calculated one from the Alexandria database", "space_group": "C2/m", "cell": {"a": 7.922, "b": 13.047, "c": 5.152, "beta": 112.55}, "sites": [["Mg", "4g", 0, 0.2278, 0], ["Mg", "4i", 0.3988, 0, 0.1958], ["Mg", "8j", 0.2062, 0.1185, 0.6061], ["Ag", "4h", 0, 0.3042, 0.5], ["In", "2a", 0, 0, 0]]}}, "notes_on_the_results": {"notes": ["No moments survive from a start with parallel spins."]}, "run_times": {"relaxation_and_ground_state": ["The learned potential PET-MAD, first guess at the structure, which DFT may not use (11 atoms): 8 s on 4 vCPUs (AMD EPYC).", "r²SCAN single point, 2 runs (11 atoms): 23 s (45 k-points, spin-polarised) and 36 s (175 k-points, light settings) on 4 vCPUs (Intel Xeon).", "r²SCAN single point, 2 runs (11 atoms): 11 s (175 k-points, spin-polarised, light settings) and 19 s (350 k-points) on 16 vCPUs (Intel Xeon).", "r²SCAN relaxation, 2 runs (11 atoms): 15 s (200 k-points, 5 steps) and 24 s (350 k-points, 4 steps) on 16 vCPUs (Intel Xeon).", "r²SCAN single point with band energies (11 atoms, 200 k-points, bands at 285 k-points): 12 s on 16 vCPUs (Intel Xeon).", "Together these used 26 vCPU-minutes."]}}